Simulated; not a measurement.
{"formula": "C10H9N3O2", "space_group": "P2_1", "property": "Bader charges", "method": {"name": "r²SCAN+rVV10, with Bader's analysis of the density", "program": "our DFT code", "known_error": "In our tests on over 100 crystals, our DFT code's and VASP's mean charges of an element differed by 0.01 e in the median, and by about 0.3 e at most, in perchlorates, where our DFT code's match a calculation with all the electrons."}, "notes": ["Sites are numbered by element in the order of the structure's list, and are given only where an element's atoms differ by 0.05 e or more.", "A Bader charge is not an oxidation state: in a salt it's usually smaller, and in an alloy it also counts how the atoms share the space.", "Our own script averages the atoms' charges, and gives any maximum of the density on a bond between two like atoms of a non-metal or metalloid to those atoms.", "The remaining notes are on the crystal's structure and ground state.", "In a crystal of molecules, the gap in r²SCAN+rVV10 was typically 35 to 45% narrower than by G₀W₀ in our tests."], "structure": {"cell": {"a": 4.134, "b": 18.96, "c": 5.732, "beta": 95.37}, "sites": [["C", "2a", -0.0317, 0.0015, 0.4916], ["C", "2a", 0.0993, 0.3229, 0.7328], ["C", "2a", 0.0598, 0.1128, 0.1873], ["C", "2a", 0.1333, 0.5558, 0.8882], ["C", "2a", 0.0978, 0.8117, 0.942], ["C", "2a", 0.1801, 0.5, 0.7372], ["C", "2a", 0.1623, 0.0582, 0.5669], ["C", "2a", 0.2089, 0.1142, 0.4156], ["C", "2a", 0.3895, 0.4381, 0.818], ["C", "2a", 0.4133, 0.1757, 0.4938], ["H", "2a", 0.0702, 0.4587, 0.388], ["H", "2a", 0.0982, 0.1564, 0.0707], ["H", "2a", 0.1738, 0.3152, 0.5587], ["H", "2a", 0.2503, 0.5555, 0.0654], ["H", "2a", 0.2319, 0.7901, 0.8055], ["H", "2a", 0.274, 0.0602, 0.7451], ["H", "2a", 0.305, 0.7131, 0.2481], ["H", "2a", 0.548, 0.4506, 0.9751], ["H", "2a", 0.5399, 0.4216, 0.681], ["O", "2a", 0.4428, 0.6693, 0.2917], ["O", "2a", 0.4416, 0.2277, 0.3703], ["N", "2a", 0.0718, 0.3708, 0.0816], ["N", "2a", 0.0887, 0.7805, 0.1544], ["N", "2a", 0.1972, 0.3768, 0.8723]], "relaxed_in": "r²SCAN+rVV10", "starting_structure": "a measured one from the Crystallography Open Database"}, "values": {"mean_charges_e": {"C": 0.4, "H": 0.16, "O": -1.25, "N": -0.98}, "charges_of_unlike_sites_e": {"C1": -0.06, "C2": 1.06, "C3": -0.02, "C4": -0.03, "C5": 1.05, "C6": -0.03, "C7": -0.03, "C8": -0.02, "C9": 0.36, "C10": 1.67, "H1": 0.09, "H2": 0.1, "H3": 0.18, "H4": 0.07, "H5": 0.18, "H6": 0.07, "H7": 0.64, "H8": 0.08, "H9": 0.06, "N1": -0.75, "N2": -1.3, "N3": -0.89}, "mean_basin_volumes_Å3": {"C": 9.4, "H": 5.5, "O": 17.8, "N": 13.7}}, "ground_state": {"method": "r²SCAN+rVV10", "program": "our DFT code", "energy_above_hull_meV_per_atom": 220, "magnetic_order": "none"}, "notes_on_the_results": {"notes": ["The remaining notes are on the crystal's structure and ground state.", "Its volume ends 6% smaller than in the measured structure from which it began. The calculation leaves out thermal and zero-point expansion."]}, "run_times": {"this_property": ["Our DFT code, r²SCAN+rVV10 single point with Bader charges (48 atoms, 108 k-points): 47 s on 16 vCPUs (Intel Xeon)."]}}